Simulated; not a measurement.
{"material": "amorphous SiO₂/largely crystalline HfO₂ with an oxide layer of 75% La and 25% B", "family": "dipole layers between amorphous silica and largely crystalline hafnia", "design": {"dopant": "B", "codopant": "La", "share": 75}, "added_cations_1e14_per_cm2": {"B": 1.81, "La": 5.44}, "method": "Learned potentials made this structure. NEP89 quenched the two films, and PET-MAD relaxed them, and then, with every mass set to 25 u, melted the middle of the stack at 5000 K, held it at 3200 K for 4.5 ps, cooled it to 1400 K in 9 ps and then to 100 K, and relaxed it. r²SCAN at 500 eV (PAW, Γ point, dipole correction) then relaxed it for up to 12 steps, towards 0.12 eV/Å. Atoms tagged 0 stayed where the potentials put them, and those tagged 2 moved as one body. The undoped stacks' and crystalline oxides' values were calculated beforehand in the DFT code, with the same PAW files. A threshold shift is the vacuum step of a blank, which is the same stack with a layer of HfO₂, less this stack's.", "check_against_measurements": "This method missed its check: for six elements, differences between mean shifts were 0.32 V off, where 0.25 was allowed and predicting no change gives 0.44. That supports a large change's direction, and not its size. The other quantities are unchecked.", "limits": "There is no silicon channel, gate metal or fixed charge, and the layer was put at the interface by hand. The potentials have no explicit long-range electrostatics. PET-MAD's energies favour large dipoles more than r²SCAN's do, so it probably exaggerates differences between layers. The slab's free faces can set its gap. The melt's height is fixed by an assumed volume for each oxide, which the added thickness mostly repeats.", "note": "This is one small glass. Its step scatters from glass to glass by 0.6 to 1.2 V, depending on the layer, so only the mean of many is a prediction. A state's shares are as the DFT code divides it among the atoms, and another division would give other shares.", "zero_of_the_shifts": "The blank only adds HfO₂ to HfO₂, which should shift nothing, yet its vacuum step lies 0.26 ± 0.05 V from that of the stack with no layer, for an unknown cause. So the zero of these shifts is unsure by about that much, and those from the blank were mostly more negative than the measured ones.", "threshold_shift_of_all_cells_V": {"mean": -0.609, "standard_error": 0.068, "cells": 127, "mean_from_the_stack_with_no_layer": -0.345}, "r2SCAN": {"vacuum_step_hafnia_less_silica_eV": 0.337, "slab_gap_eV": 3.761, "highest_filled_state_shares": {"Si": 0.0, "O": 0.95, "Hf": 0.04, "La": 0.0, "B": 0.0}, "lowest_empty_state_shares": {"Si": 0.03, "O": 0.12, "Hf": 0.0, "La": 0.85, "B": 0.0}, "threshold_shift_V": -1.963, "largest_force_left_eV_per_angstrom": 0.891, "dopants": {"B": {"effective_coordination_number": 2.95, "oxygen_bond_angstrom": 1.375, "share_of_its_oxygens_on_Si": 0.5, "share_of_its_oxygens_on_Hf": 0.33}, "La": {"effective_coordination_number": 5.03, "oxygen_bond_angstrom": 2.391, "share_of_its_oxygens_on_Si": 0.52, "share_of_its_oxygens_on_Hf": 0.55}}, "Si_O_Si_bridges": 40, "oxygens_on_one_Si": 17, "O_O_bonds": 0}, "structure_from_the_learned_potentials": {"cell_angstrom": [10.5, 10.5, 29.0], "elements": "Si Si O O Si O O Si O Si Si Si O O O O Si Si O O O O Si O O O O O Si O Si O O O O O Si O Si O Si O O O O O O O O O Si O Si Si Si Si O Si O O O O O Si Si O O O O O O Si O O O O O O Hf O O O O O Hf O O Hf O Hf O O Hf O O O Hf Hf O Hf Hf O O Hf O O O O Hf Hf O Hf Hf Hf O O O O Hf O O O O O O O Hf O Hf Hf O O Hf O O O O Hf Hf Hf O Hf O O La O O O La La O La O B O O B La O O O O La O", "tags": "10011110111001011101001010100101101010011100011111101000111000010011101011221221211222222111112112122221121222212121111222111111212221212121112211111111111111111111", "positions_angstrom": [[6.393, 1.786, 12.27], [10.06, 7.42, 6.172], [2.42, 7.739, 7.31], [3.325, 8.102, 9.712], [4.282, 6.7, 12.653], [0.624, 3.516, 9.287], [8.935, 6.062, 9.606], [6.4, 3.985, 6.718], [5.237, 9.619, 9.753], [2.375, 0.226, 11.942], [9.353, 1.194, 12.38], [7.18, 6.887, 5.866], [9.618, 8.591, 7.224], [1.2, 9.673, 12.249], [2.889, 2.609, 8.234], [0.534, 9.518, 9.732], [10.117, 3.456, 10.596], [7.937, 4.853, 9.373], [6.654, 5.325, 5.776], [7.966, 1.856, 12.861], [2.307, 5.9, 5.515], [6.117, 7.909, 5.135], [5.366, 4.449, 10.95], [0.992, 3.598, 6.709], [4.134, 4.336, 9.868], [8.722, 7.001, 5.306], [2.759, 6.847, 12.173], [6.251, 1.048, 8.282], [8.091, 9.01, 7.589], [5.984, 3.044, 11.321], [3.432, 8.661, 8.161], [2.239, 1.329, 13.139], [0.147, 4.617, 11.557], [0.709, 1.144, 8.156], [10.22, 1.989, 11.274], [4.889, 4.062, 7.288], [10.468, 9.278, 11.278], [2.571, 5.163, 7.989], [4.986, 8.916, 5.76], [5.354, 1.657, 13.448], [1.556, 0.138, 9.117], [7.36, 5.577, 13.501], [0.806, 8.001, 5.268], [0.138, 6.085, 6.933], [6.625, 2.439, 6.137], [8.975, 9.679, 15.752], [6.692, 0.688, 11.032], [6.567, 5.303, 10.239], [9.219, 10.201, 11.751], [8.582, 3.527, 10.093], [4.36, 8.81, 10.818], [2.778, 10.134, 8.153], [3.641, 5.708, 16.83], [1.266, 2.675, 8.043], [3.678, 4.028, 8.355], [6.469, 0.862, 6.658], [7.035, 7.588, 16.185], [7.582, 8.911, 15.261], [1.334, 2.431, 15.035], [7.447, 4.266, 7.918], [7.717, 10.283, 6.601], [4.834, 8.659, 7.366], [3.55, 8.438, 5.074], [6.536, 0.063, 9.566], [1.484, 5.181, 6.763], [7.299, 7.582, 7.351], [2.217, 0.844, 10.444], [7.772, 9.558, 9.106], [10.126, 7.739, 11.449], [5.354, 0.035, 5.733], [6.422, 10.0, 15.54], [2.321, 7.546, 5.696], [0.273, 8.431, 16.797], [10.362, 0.636, 19.652], [3.724, 4.258, 23.875], [6.169, 7.752, 23.923], [10.368, 7.965, 19.582], [6.489, 6.0, 22.111], [7.606, 0.752, 22.391], [7.892, 4.144, 20.139], [3.768, 5.997, 21.915], [2.617, 7.773, 20.21], [2.569, 0.657, 20.271], [9.022, 9.5, 21.914], [7.606, 4.251, 22.397], [8.976, 7.752, 23.872], [3.722, 0.753, 23.866], [2.357, 7.749, 22.393], [6.164, 0.748, 23.916], [6.628, 7.727, 18.48], [7.227, 4.398, 16.284], [2.684, 4.218, 20.28], [3.907, 9.439, 19.729], [7.816, 6.038, 18.415], [8.97, 0.754, 23.867], [4.85, 7.197, 14.067], [6.718, 4.21, 18.29], [10.27, 6.0, 23.5], [7.799, 9.367, 18.282], [2.357, 4.251, 22.397], [5.022, 9.498, 23.494], [6.488, 2.502, 22.109], [1.242, 9.501, 22.113], [9.196, 2.502, 19.762], [0.186, 2.667, 17.991], [6.168, 4.247, 23.926], [5.263, 4.297, 19.952], [9.016, 2.505, 21.915], [5.019, 5.999, 23.502], [2.354, 0.752, 22.395], [3.767, 2.508, 21.916], [9.337, 6.013, 19.736], [7.609, 7.75, 22.396], [1.466, 0.825, 18.493], [1.238, 6.0, 22.106], [7.927, 0.808, 20.299], [4.594, 5.08, 15.56], [0.254, 5.872, 18.197], [9.018, 9.543, 19.856], [8.974, 4.258, 23.872], [3.77, 9.498, 21.91], [1.237, 2.501, 22.105], [7.766, 8.404, 13.763], [5.034, 0.697, 19.681], [2.402, 9.522, 18.244], [10.41, 4.198, 20.03], [1.483, 4.238, 18.596], [2.656, 2.429, 18.412], [10.269, 9.5, 23.502], [6.448, 5.85, 15.176], [0.919, 7.748, 23.922], [0.913, 0.752, 23.924], [5.019, 2.501, 23.501], [7.886, 7.756, 20.284], [0.917, 4.248, 23.923], [5.263, 2.82, 17.927], [3.726, 7.751, 23.865], [4.143, 2.526, 19.765], [10.268, 2.501, 23.499], [1.434, 7.614, 18.258], [5.234, 7.702, 20.008], [4.16, 5.986, 19.916], [6.493, 9.499, 22.103], [9.016, 6.002, 21.914], [4.175, 9.095, 15.673], [3.736, 9.831, 11.927], [5.207, 7.665, 11.563], [0.21, 0.312, 16.805], [7.824, 7.046, 11.946], [1.19, 6.283, 10.54], [5.074, 9.064, 17.933], [9.568, 2.286, 16.109], [5.151, 5.939, 17.848], [1.141, 1.684, 13.955], [8.044, 2.506, 18.044], [10.32, 1.258, 13.718], [10.171, 9.569, 16.448], [6.245, 0.691, 17.659], [2.774, 5.97, 18.481], [3.018, 7.2, 16.476], [2.58, 4.416, 16.739], [4.025, 0.748, 16.281], [3.846, 2.699, 15.334], [4.791, 5.188, 12.258]]}, "structure_after_r2SCAN": {"cell_angstrom": [10.5, 10.5, 29.0], "elements": "Si Si O O Si O O Si O Si Si Si O O O O Si Si O O O O Si O O O O O Si O Si O O O O O Si O Si O Si O O O O O O O O O Si O Si Si Si Si O Si O O O O O Si Si O O O O O O Si O O O O O O Hf O O O O O Hf O O Hf O Hf O O Hf O O O Hf Hf O Hf Hf O O Hf O O O O Hf Hf O Hf Hf Hf O O O O Hf O O O O O O O Hf O Hf Hf O O Hf O O O O Hf Hf Hf O Hf O O La O O O La La O La O B O O B La O O O O La O", "tags": "10011110111001011101001010100101101010011100011111101000111000010011101011221221211222222111112112122221121222212121111222111111212221212121112211111111111111111111", "positions_angstrom": [[6.527, 1.698, 12.225], [10.06, 7.42, 6.172], [2.42, 7.739, 7.31], [3.387, 8.049, 9.702], [4.534, 6.613, 12.682], [0.661, 3.549, 9.275], [8.861, 6.093, 9.538], [6.4, 3.985, 6.718], [5.302, 9.556, 9.708], [2.508, 0.12, 11.885], [9.487, 1.118, 12.282], [7.18, 6.887, 5.866], [9.618, 8.591, 7.224], [1.347, 9.547, 12.175], [2.889, 2.609, 8.234], [0.576, 9.489, 9.677], [10.147, 3.445, 10.568], [7.946, 4.835, 9.345], [6.654, 5.325, 5.776], [8.109, 1.807, 12.755], [2.307, 5.9, 5.515], [6.117, 7.909, 5.135], [5.403, 4.337, 10.923], [0.992, 3.598, 6.709], [4.119, 4.304, 9.878], [8.722, 7.001, 5.306], [2.985, 6.849, 12.339], [6.251, 1.048, 8.282], [8.091, 9.01, 7.589], [5.981, 2.906, 11.26], [3.432, 8.661, 8.161], [2.422, 1.227, 13.054], [0.154, 4.574, 11.579], [0.709, 1.144, 8.156], [10.278, 1.941, 11.142], [4.889, 4.062, 7.288], [10.592, 9.182, 11.224], [2.571, 5.163, 7.989], [4.986, 8.916, 5.76], [5.545, 1.511, 13.437], [1.565, 0.138, 9.108], [7.614, 5.252, 13.306], [0.806, 8.001, 5.268], [0.138, 6.085, 6.933], [6.625, 2.439, 6.137], [9.29, 9.266, 15.52], [6.788, 0.602, 11.004], [6.56, 5.202, 10.192], [9.354, 10.117, 11.683], [8.618, 3.53, 10.067], [4.472, 8.718, 10.786], [2.778, 10.134, 8.153], [4.035, 5.29, 16.513], [1.266, 2.675, 8.043], [3.678, 4.028, 8.355], [6.469, 0.862, 6.658], [7.465, 7.197, 15.937], [7.874, 8.59, 15.06], [1.497, 2.551, 14.758], [7.447, 4.266, 7.918], [7.717, 10.283, 6.601], [4.834, 8.659, 7.366], [3.55, 8.438, 5.074], [6.573, 0.032, 9.538], [1.484, 5.181, 6.763], [7.299, 7.582, 7.351], [2.291, 0.792, 10.418], [7.82, 9.56, 9.091], [10.31, 7.629, 11.358], [5.354, 0.035, 5.733], [6.707, 9.66, 15.439], [2.321, 7.546, 5.696], [0.568, 8.171, 16.743], [10.941, 0.056, 19.033], [4.285, 3.726, 23.522], [6.73, 7.221, 23.57], [10.931, 7.353, 19.409], [7.05, 5.469, 21.758], [8.167, 0.221, 22.038], [8.432, 3.62, 19.807], [4.329, 5.466, 21.562], [3.164, 7.253, 19.897], [3.125, 0.202, 19.826], [9.584, 8.968, 21.561], [8.168, 3.72, 22.044], [9.538, 7.221, 23.519], [4.284, 0.222, 23.513], [2.919, 7.218, 22.04], [6.725, 0.216, 23.563], [7.154, 7.22, 18.21], [7.798, 3.914, 15.973], [3.217, 3.724, 19.948], [4.392, 8.966, 19.431], [8.254, 5.497, 18.089], [9.532, 0.223, 23.514], [5.257, 7.011, 14.031], [7.194, 3.684, 18.041], [10.832, 5.468, 23.147], [8.39, 8.796, 18.014], [2.919, 3.72, 22.044], [5.584, 8.967, 23.142], [7.049, 1.971, 21.756], [1.804, 8.969, 21.76], [9.828, 1.96, 19.409], [0.639, 2.281, 17.659], [6.729, 3.716, 23.574], [5.762, 3.786, 19.568], [9.578, 1.974, 21.562], [5.581, 5.467, 23.15], [2.915, 0.221, 22.042], [4.328, 1.977, 21.563], [9.808, 5.478, 19.42], [8.17, 7.218, 22.043], [2.08, 0.331, 17.74], [1.8, 5.468, 21.753], [8.532, 0.281, 19.906], [4.972, 4.657, 15.225], [0.675, 5.364, 17.838], [9.693, 9.007, 19.508], [9.536, 3.726, 23.52], [4.332, 8.966, 21.557], [1.798, 1.969, 21.752], [7.99, 8.24, 13.508], [5.602, 0.215, 19.455], [2.915, 8.937, 17.924], [10.95, 3.706, 19.766], [1.953, 3.768, 18.316], [3.137, 2.027, 18.036], [10.831, 8.968, 23.149], [6.825, 5.425, 15.033], [1.48, 7.217, 23.57], [1.475, 0.221, 23.571], [5.581, 1.969, 23.148], [8.438, 7.198, 19.944], [1.479, 3.717, 23.57], [5.773, 2.228, 17.552], [4.288, 7.22, 23.512], [4.598, 1.979, 19.418], [10.83, 1.97, 23.146], [1.848, 7.134, 17.954], [5.766, 7.159, 19.707], [4.645, 5.503, 19.574], [7.055, 8.968, 21.75], [9.578, 5.471, 21.561], [4.405, 8.756, 15.669], [3.878, 9.752, 11.883], [5.336, 7.568, 11.5], [0.635, 0.007, 16.23], [7.981, 6.828, 11.806], [1.508, 6.151, 10.788], [5.602, 8.647, 17.73], [9.806, 2.493, 15.788], [5.59, 5.496, 17.452], [1.313, 1.663, 13.794], [8.548, 2.073, 17.772], [10.493, 1.2, 13.575], [10.516, 9.277, 16.163], [7.022, 0.172, 17.663], [3.234, 5.51, 18.161], [3.337, 6.738, 16.147], [2.969, 4.023, 16.412], [3.398, 0.253, 16.138], [4.076, 2.279, 15.289], [4.877, 5.088, 12.225]]}, "run_times": ["melt and quench of 2 cells with the learned potential PET-MAD, 64 runs (164 atoms): 2,073 to 5,187 s each on 4 vCPUs (AMD EPYC, Intel Xeon).", "r²SCAN relaxation, 127 runs (164 atoms): 141 to 1,256 s each on 16 vCPUs (AMD EPYC, Intel Xeon).", "HSE06 single point, 4 runs (164 atoms): 614 to 1,033 s each on 16 vCPUs (Intel Xeon)."]}